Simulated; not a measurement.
{"formula": "SrLu2O4", "space_group": "Pnma", "property": "effective masses", "method": {"name": "r²SCAN without spin–orbit coupling or phonons, as the bare bands' conductivity masses, averaged over each edge's carriers at 300 K", "program": "The DFT code and BoltzTraP2 26.3.1", "known_error": "In our tests against HSE06 with spin–orbit coupling, r²SCAN's mean masses were 8% off for the electrons of 12 semiconductors and 13% off for the holes of nine, which were mostly too light."}, "notes": ["A carrier's mass is the harmonic mean over directions.", "The distance to the next band is the least at one k-point, among the states within 0.1 eV of the edge.", "r²SCAN puts lutetium's filled 4f level too high, so it may form the valence top here or mix into it, where a real crystal's doesn't.", "The remaining notes are on the crystal's structure and ground state.", "The gap in r²SCAN is typically 20 to 30% too narrow, by our tests."], "caution": "The crystal's structure or ground state is in some doubt; see the notes after the results.", "values": {"electron_mass_mₑ": 0.7, "electron_masses_by_direction_mₑ": {"along b": 0.46, "along c": 0.79, "along a": 1.2}, "electron_density_of_states_mass_mₑ": 0.75, "effective_density_of_conduction_states_at_300_K_per_cm3": 1.6e+19, "conduction_bottom_at": "Γ", "distance_to_the_next_conduction_band_eV": 0.43, "hole_mass_mₑ": 2.9, "hole_masses_by_direction_mₑ": {"along c": 2.6, "along a": 2.9, "along b": 3.3}, "hole_density_of_states_mass_mₑ": 5.1, "effective_density_of_valence_states_at_300_K_per_cm3": 2.9e+20, "valence_top_at": "Γ", "distance_to_the_next_valence_band_eV": 0.0}, "structure": {"cell": {"a": 9.965, "b": 3.331, "c": 11.73}, "sites": [["Sr", "4c", 0.2462, 0.25, 0.1508], ["Lu", "4c", 0.0739, 0.25, 0.3883], ["Lu", "4c", 0.0786, 0.25, 0.8912], ["O", "4c", 0.0757, 0.25, 0.5762], ["O", "4c", 0.2902, 0.25, 0.8306], ["O", "4c", 0.3776, 0.25, 0.521], ["O", "4c", 0.4816, 0.25, 0.2832]], "relaxed_in": "r²SCAN", "starting_structure": "a calculated one from the Open Quantum Materials Database"}, "ground_state": {"method": "r²SCAN", "program": "dft", "energy_above_hull_meV_per_atom": 0, "magnetic_order": "none"}, "notes_on_the_results": {"notes": ["The remaining notes are on the crystal's structure and ground state.", "Learned potentials relaxed some other structures of this formula and put them higher, and DFT didn't calculate them, so one may still be lower."]}, "run_times": {"this_property": ["r²SCAN single point with band energies, 6 runs (28 atoms, 24 k-points): from 10 s (bands at 36 k-points) to 73 s (bands at 320 k-points) on 16 vCPUs (AMD EPYC), summing to 4.2 min.", "r²SCAN single point with band energies (28 atoms, 24 k-points, bands at 1 k-point): 13 s on 4 vCPUs (AMD EPYC).", "BoltzTraP2, band interpolation and Boltzmann transport (28 atoms, 12 bands, 420 irreducible k-points): 16 s on 4 vCPUs (AMD EPYC).", "Together these used 70 vCPU-minutes."]}}